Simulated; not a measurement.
{"material": "amorphous SiO₂/largely crystalline HfO₂ with an oxide layer of 50% Al and 50% Be, at 3.6×10¹⁴ cations/cm²", "family": "thinner and thicker dipole layers between amorphous silica and largely crystalline hafnia", "design": {"dopant": "Be", "codopant": "Al", "share": 50, "cations": 4}, "added_cations_1e14_per_cm2": {"Al": 1.81, "Be": 1.81}, "method": "Learned potentials made this structure. NEP89 quenched the two films, and PET-MAD relaxed them, and then, with every mass set to 25 u, melted the middle of the stack at 5000 K, held it at 3200 K for 4.5 ps, cooled it to 1400 K in 9 ps and then to 100 K, and relaxed it. r²SCAN at 500 eV (PAW, Γ point, dipole correction) then relaxed it for up to 12 steps, towards 0.12 eV/Å. Atoms tagged 0 stayed where the potentials put them, and those tagged 2 moved as one body. The undoped stacks' and crystalline oxides' values were calculated beforehand in the DFT code, with the same PAW files. A threshold shift is the vacuum step of a blank, which is the same stack with a layer of HfO₂, less this stack's. The blank's layer has as many cations as this one. What HSE06 adds to the blank is taken from a blank with eight. No cell was tested for whether bonds still join the silica to the hafnia.", "check_against_measurements": "At this dose the method failed its check. With La, Al and Y, mean shifts from the blank were 0.165 V off, where predicting no shift gives 0.166, though the three came out in the measured order. From the stack with no layer, which wasn't the check's zero, they were 0.05 V off. The measured values were interpolated or scaled from other doses, and the other elements and quantities are unchecked at this one. Measured with Al alone, in other stacks: +40 mV for each 10¹⁴/cm² (Suarez-Segovia et al., IEEE Electron Device Letters), and +0.12 V for 0.56 nm of its oxide (Zheng et al., IEEE Transactions on Electron Devices, 2022). No measured shift was compared for Be.", "limits": "There is no silicon channel, gate metal or fixed charge, and the layer was put at the interface by hand. The potentials have no explicit long-range electrostatics. PET-MAD's energies favour large dipoles more than r²SCAN's do, so it probably exaggerates differences between layers. The slab's free faces can set its gap. The melt's height is fixed by an assumed volume for each oxide, which the added thickness mostly repeats.", "note": "This is one small glass. Its step scatters from glass to glass by 0.6 to 1.2 V, depending on the layer, so only the mean of many is a prediction. A state's shares are as the DFT code divides it among the atoms, and another division would give other shares.", "zero_of_the_shifts": "The blank only adds HfO₂ to HfO₂, which should shift nothing, yet its vacuum step lies 0.21 ± 0.05 V from that of the stack with no layer, for an unknown cause. So the zero of these shifts is unsure by about that much, and those from the blank were mostly more negative than the measured ones.", "threshold_shift_of_all_cells_V": {"mean": 0.135, "standard_error": 0.071, "cells": 126, "mean_from_the_stack_with_no_layer": 0.341}, "r2SCAN": {"vacuum_step_hafnia_less_silica_eV": -1.515, "slab_gap_eV": 4.255, "highest_filled_state_shares": {"O": 0.94, "Si": 0.0, "Hf": 0.05, "Be": 0.0, "Al": 0.01}, "lowest_empty_state_shares": {"O": 0.41, "Si": 0.01, "Hf": 0.57, "Be": 0.0, "Al": 0.01}, "threshold_shift_V": -0.084, "largest_force_left_eV_per_angstrom": 0.091, "dopants": {"Al": {"effective_coordination_number": 4.08, "oxygen_bond_angstrom": 1.787, "share_of_its_oxygens_on_Si": 0.22, "share_of_its_oxygens_on_Hf": 0.89}, "Be": {"effective_coordination_number": 2.85, "oxygen_bond_angstrom": 1.545, "share_of_its_oxygens_on_Si": 0.17, "share_of_its_oxygens_on_Hf": 0.67}}, "Si_O_Si_bridges": 39, "oxygens_on_one_Si": 18, "O_O_bonds": 0}, "structure_from_the_learned_potentials": {"cell_angstrom": [10.5, 10.5, 28.0], "elements": "O O Si O O Si O Si Si O O O Si O O O O O O O O O O Si O O O O O Si Si O Si Si O O O O Si O O O O Si Si O Si Si Si O O Si Si O Si O O O Si O O O Si O Si O O Si O O O Si O O Hf O O O Hf O Hf O O O O O O Hf O O Hf O O O O O Hf O Hf O Hf O Hf O Hf Hf O Hf Hf Hf O Hf O O Hf O O Hf O Hf O Hf O O O O O O O O Hf Hf O Hf O O O O Hf O Hf O O O Be Al O Al Be O O O O", "tags": "101110010000011110111100011001100101111000100010100000101101001000011010121221211211122112111121122211222212222121212122112212211112111222211212111111111", "positions_angstrom": [[6.758, 7.019, 11.383], [4.267, 9.809, 9.104], [2.964, 2.276, 11.691], [10.297, 3.67, 14.236], [0.541, 9.985, 13.481], [1.011, 0.326, 7.057], [6.202, 9.382, 7.184], [6.65, 10.312, 11.883], [4.406, 6.244, 7.526], [1.91, 1.123, 5.955], [3.037, 5.492, 7.916], [6.726, 3.792, 5.496], [10.164, 8.204, 6.944], [1.12, 6.275, 10.321], [8.025, 2.9, 12.109], [4.424, 2.662, 12.25], [6.522, 3.69, 10.179], [7.624, 4.59, 7.914], [2.043, 9.745, 10.956], [6.644, 1.058, 10.853], [2.306, 1.168, 12.709], [3.058, 1.478, 10.25], [8.337, 10.475, 8.174], [10.288, 6.881, 9.486], [7.386, 8.302, 9.223], [1.566, 3.862, 9.497], [7.981, 9.381, 11.578], [5.408, 3.419, 7.778], [9.9, 5.67, 8.48], [1.94, 10.078, 12.593], [5.419, 7.682, 12.03], [10.489, 1.35, 7.762], [3.357, 1.663, 6.482], [1.182, 4.677, 10.821], [8.288, 2.269, 6.842], [3.666, 7.362, 15.599], [2.17, 3.751, 11.806], [8.522, 6.763, 17.874], [7.867, 8.004, 10.72], [9.252, 4.658, 5.992], [2.946, 2.609, 7.763], [0.332, 9.541, 6.331], [5.413, 9.269, 11.642], [2.288, 4.052, 8.092], [7.985, 3.82, 6.524], [8.599, 2.178, 9.478], [7.479, 2.438, 10.654], [4.647, 9.438, 7.563], [2.815, 10.451, 9.663], [0.233, 6.815, 6.309], [1.908, 10.267, 8.281], [6.268, 4.406, 8.767], [8.918, 1.454, 8.081], [4.84, 5.424, 6.16], [10.396, 9.589, 14.914], [10.433, 8.205, 8.558], [4.354, 5.742, 17.466], [10.014, 5.547, 16.279], [7.622, 9.087, 7.838], [9.246, 7.193, 10.681], [4.16, 0.255, 6.71], [5.475, 5.844, 8.734], [9.33, 3.398, 17.898], [4.175, 7.852, 7.316], [10.364, 5.351, 6.948], [8.543, 8.26, 6.785], [1.026, 4.237, 7.09], [3.26, 6.894, 17.065], [4.045, 6.905, 11.797], [4.233, 2.712, 5.566], [7.934, 4.173, 17.667], [5.255, 3.833, 6.181], [7.328, 8.641, 16.092], [6.743, 0.756, 22.444], [1.116, 4.58, 15.414], [6.746, 4.255, 22.454], [1.492, 0.754, 22.444], [8.444, 9.803, 18.17], [2.787, 9.496, 22.075], [7.46, 1.398, 16.563], [6.554, 5.922, 18.151], [9.513, 2.503, 20.684], [5.656, 0.719, 18.844], [9.941, 8.051, 14.972], [9.09, 0.056, 15.187], [9.184, 7.755, 22.496], [6.791, 6.002, 20.492], [6.646, 2.471, 18.274], [6.595, 6.084, 16.135], [6.788, 9.505, 20.486], [0.037, 6.227, 18.147], [0.444, 0.737, 18.757], [2.945, 3.769, 18.888], [5.815, 7.693, 18.772], [6.792, 2.512, 20.49], [10.418, 2.701, 16.882], [9.044, 4.334, 12.97], [1.54, 6.0, 20.492], [2.79, 2.499, 22.078], [6.744, 7.757, 22.445], [6.541, 9.442, 18.19], [2.485, 3.486, 16.443], [8.039, 9.502, 22.07], [4.26, 9.498, 20.684], [0.126, 0.753, 20.97], [8.04, 2.501, 22.074], [2.805, 8.949, 13.345], [8.04, 6.002, 22.077], [2.788, 5.997, 22.079], [0.125, 7.752, 20.971], [3.933, 7.749, 22.502], [3.282, 7.079, 13.693], [3.938, 4.248, 22.504], [6.608, 0.286, 13.414], [5.374, 7.75, 20.974], [7.942, 5.791, 14.017], [4.262, 6.0, 20.691], [9.422, 0.639, 17.2], [1.491, 7.749, 22.447], [0.128, 4.253, 20.974], [2.958, 0.77, 17.945], [1.707, 9.574, 18.307], [9.184, 0.75, 22.495], [9.511, 9.504, 20.679], [4.933, 2.488, 17.11], [3.932, 0.744, 22.497], [1.542, 2.509, 20.491], [1.87, 5.75, 14.063], [10.417, 4.249, 18.811], [0.653, 9.931, 16.408], [6.913, 10.428, 15.306], [5.379, 4.252, 20.978], [5.66, 4.202, 18.824], [1.779, 2.426, 18.22], [1.785, 6.125, 17.073], [4.264, 2.502, 20.691], [1.538, 9.5, 20.488], [9.188, 4.251, 22.498], [5.374, 0.75, 20.972], [0.374, 8.028, 18.799], [8.501, 6.946, 15.796], [1.495, 4.252, 22.452], [10.212, 4.552, 11.465], [9.512, 6.002, 20.688], [4.706, 3.805, 13.062], [4.002, 3.981, 17.538], [3.096, 8.204, 18.004], [6.175, 6.004, 14.426], [4.524, 0.929, 17.438], [4.957, 4.902, 13.947], [5.34, 10.269, 16.614], [8.689, 2.056, 18.545], [5.571, 7.509, 13.679]]}, "structure_after_r2SCAN": {"cell_angstrom": [10.5, 10.5, 28.0], "elements": "O O Si O O Si O Si Si O O O Si O O O O O O O O O O Si O O O O O Si Si O Si Si O O O O Si O O O O Si Si O Si Si Si O O Si Si O Si O O O Si O O O Si O Si O O Si O O O Si O O Hf O O O Hf O Hf O O O O O O Hf O O Hf O O O O O Hf O Hf O Hf O Hf O Hf Hf O Hf Hf Hf O Hf O O Hf O O Hf O Hf O Hf O O O O O O O O Hf Hf O Hf O O O O Hf O Hf O O O Be Al O Al Be O O O O", "tags": "101110010000011110111100011001100101111000100010100000101101001000011010121221211211122112111121122211222212222121212122112212211112111222211212111111111", "positions_angstrom": [[6.761, 6.974, 11.309], [4.267, 9.809, 9.104], [2.965, 2.261, 11.653], [10.31, 3.654, 14.12], [0.543, 9.967, 13.325], [1.011, 0.326, 7.057], [6.202, 9.382, 7.184], [6.599, 10.287, 11.783], [4.406, 6.244, 7.526], [1.91, 1.123, 5.955], [3.037, 5.492, 7.916], [6.726, 3.792, 5.496], [10.164, 8.204, 6.944], [1.12, 6.262, 10.322], [7.999, 2.8, 12.091], [4.436, 2.674, 12.156], [6.524, 3.686, 10.176], [7.624, 4.59, 7.914], [2.057, 9.722, 10.901], [6.602, 1.018, 10.734], [2.384, 1.123, 12.68], [3.04, 1.477, 10.21], [8.337, 10.475, 8.174], [10.288, 6.881, 9.486], [7.386, 8.302, 9.223], [1.569, 3.846, 9.488], [7.951, 9.362, 11.576], [5.408, 3.419, 7.778], [9.9, 5.67, 8.48], [1.973, 10.05, 12.52], [5.407, 7.646, 11.908], [10.489, 1.35, 7.762], [3.357, 1.663, 6.482], [1.162, 4.658, 10.802], [8.288, 2.269, 6.842], [3.698, 7.326, 15.456], [2.132, 3.712, 11.795], [8.552, 6.784, 17.709], [7.873, 7.988, 10.709], [9.252, 4.658, 5.992], [2.946, 2.609, 7.763], [0.332, 9.541, 6.331], [5.388, 9.23, 11.517], [2.288, 4.052, 8.092], [7.985, 3.82, 6.524], [8.599, 2.178, 9.478], [7.45, 2.4, 10.622], [4.647, 9.438, 7.563], [2.822, 10.45, 9.639], [0.233, 6.815, 6.309], [1.908, 10.267, 8.281], [6.268, 4.406, 8.767], [8.918, 1.454, 8.081], [4.84, 5.424, 6.16], [10.426, 9.557, 14.758], [10.433, 8.205, 8.558], [4.4, 5.727, 17.314], [10.041, 5.552, 16.122], [7.622, 9.087, 7.838], [9.268, 7.208, 10.689], [4.16, 0.255, 6.71], [5.475, 5.844, 8.734], [9.397, 3.404, 17.712], [4.175, 7.852, 7.316], [10.364, 5.351, 6.948], [8.543, 8.26, 6.785], [1.026, 4.237, 7.09], [3.292, 6.866, 16.921], [4.039, 6.87, 11.664], [4.233, 2.712, 5.566], [8.001, 4.182, 17.494], [5.255, 3.833, 6.181], [7.364, 8.636, 15.938], [6.843, 0.757, 22.256], [1.143, 4.562, 15.282], [6.846, 4.256, 22.266], [1.592, 0.755, 22.257], [8.517, 9.833, 17.974], [2.887, 9.497, 21.888], [7.539, 1.428, 16.36], [6.599, 5.924, 17.989], [9.613, 2.505, 20.497], [5.745, 0.724, 18.667], [9.978, 8.02, 14.811], [9.12, 0.023, 15.014], [9.284, 7.757, 22.309], [6.891, 6.003, 20.304], [6.723, 2.468, 18.083], [6.624, 6.08, 15.98], [6.888, 9.507, 20.299], [0.058, 6.236, 17.99], [0.519, 0.735, 18.569], [3.032, 3.748, 18.71], [5.876, 7.699, 18.6], [6.892, 2.513, 20.302], [10.481, 2.71, 16.692], [9.018, 4.266, 12.887], [1.64, 6.001, 20.304], [2.89, 2.501, 21.89], [6.844, 7.758, 22.258], [6.621, 9.435, 18.011], [2.548, 3.481, 16.274], [8.139, 9.503, 21.883], [4.36, 9.499, 20.497], [0.226, 0.755, 20.783], [8.14, 2.503, 21.887], [2.817, 8.913, 13.277], [8.14, 6.004, 21.889], [2.888, 5.999, 21.892], [0.225, 7.754, 20.783], [4.033, 7.751, 22.314], [3.287, 7.031, 13.57], [4.038, 4.249, 22.316], [6.517, 0.308, 13.292], [5.474, 7.751, 20.786], [7.946, 5.76, 13.867], [4.362, 6.001, 20.504], [9.494, 0.655, 17.001], [1.591, 7.751, 22.259], [0.228, 4.254, 20.787], [3.038, 0.763, 17.767], [1.781, 9.572, 18.125], [9.284, 0.751, 22.308], [9.611, 9.505, 20.491], [5.004, 2.48, 16.927], [4.032, 0.746, 22.31], [1.642, 2.511, 20.303], [1.843, 5.736, 13.915], [10.49, 4.242, 18.626], [0.705, 9.918, 16.223], [6.953, 10.432, 15.148], [5.479, 4.253, 20.791], [5.731, 4.189, 18.642], [1.86, 2.419, 18.046], [1.816, 6.102, 16.929], [4.364, 2.504, 20.503], [1.638, 9.502, 20.3], [9.287, 4.252, 22.31], [5.473, 0.751, 20.784], [0.447, 8.031, 18.612], [8.526, 6.935, 15.633], [1.595, 4.254, 22.265], [10.164, 4.517, 11.376], [9.612, 6.004, 20.5], [4.677, 3.818, 12.982], [4.072, 3.966, 17.353], [3.149, 8.186, 17.846], [6.183, 6.0, 14.286], [4.592, 0.929, 17.258], [4.913, 4.931, 13.854], [5.407, 10.273, 16.462], [8.765, 2.059, 18.362], [5.574, 7.496, 13.552]]}, "run_times": ["melt and quench of 2 cells with the learned potential PET-MAD, 64 runs (153 atoms): 2,022 to 5,559 s each on 4 vCPUs (AMD EPYC, Intel Xeon).", "r²SCAN relaxation, 128 runs (153 atoms): 87 to 717 s each on 16 vCPUs (AMD EPYC, Intel Xeon).", "HSE06 single point, 4 runs (153 atoms): 352 to 826 s each on 16 vCPUs (AMD EPYC, Intel Xeon)."]}